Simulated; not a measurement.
{"formula": "RaSrAl4O8", "space_group": "Imm2", "property": "refractive index and optical absorption", "method": {"name": "r²SCAN by independent particles, moved to HSE06's gap, without excitons, local fields, phonons or spin–orbit coupling", "program": "dft", "known_error": "In our tests on 54 crystals with direct gaps over 1.2 eV, it missed the refractive index measured below the gap by 3% on average, while Abbe numbers were about a quarter too high, and absorption near the edge was often only half the measured."}, "notes": ["The remaining notes are on the crystal's structure and ground state.", "Nearly all the compounds of Ra from which the hull is built are copies of like elements' compounds, so a missing competing phase is likelier than usual.", "The gap in r²SCAN is typically 20 to 30% too narrow, by our tests."], "structure": {"cell": {"a": 8.423, "b": 9.19, "c": 5.089}, "sites": [["Ra", "2a", 0, 0, 0], ["Sr", "2b", 0, 0.5, 0.4458], ["Al", "8e", 0.2013, 0.3327, 0.9634], ["O", "4c", 0.2173, 0, 0.5655], ["O", "4d", 0, 0.329, 0.05], ["O", "8e", 0.2141, 0.3194, 0.6187]], "relaxed_in": "r²SCAN", "starting_structure": "a guess, made by putting other elements into another crystal's structure, with its cell estimated from like compounds, by learned potentials and a fit to DFT's volumes"}, "values": {"refractive_index_at_long_wavelengths": 1.67, "electronic_permittivity": 2.79, "refractive_index_at_589_nm": 1.69, "refractive_index_at_589_nm_by_polarisation": {"along a": 1.69, "along b": 1.7, "along c": 1.68}, "birefringence_at_long_wavelengths": 0.011, "birefringence_at_589_nm": 0.012, "abbe_number": 61, "onset_of_direct_absorption_at_1_per_μm_eV": 6.63, "onset_above_band_gap_eV": 0.65, "onset_of_direct_absorption_at_10_per_μm_eV": 7.22, "direct_absorption_at_589_nm_per_μm": 0, "efficiency_of_an_ideal_solar_cell_0.5_μm_thick_by_direct_absorption_percent": 0.0}, "ground_state": {"method": "r²SCAN", "program": "dft", "energy_above_hull_meV_per_atom": 0, "magnetic_order": "none"}, "notes_on_the_results": {"notes": ["Every transition is moved up by 0.99 eV, which makes the least direct gap 6.32 eV, as in HSE06. The band gap in HSE06 is 5.98 eV, and without phonons nothing is absorbed between the two.", "The transition across r²SCAN's least direct gap, at Γ, is weak: its Kane energy 2|p|²/m is 0.67 eV, as a mean over polarisations (0.00 along a, 2.0 along b and 0.00 along c). The first transition at that point whose mean Kane energy is 1 eV or more lies 0.34 eV higher.", "Direct absorption that is under 1 per μm, but can still matter in a thick piece, begins at the least direct gap of 6.32 eV.", "Some polarisation reaches 1 per μm at 6.40 eV, and at 6.65 eV all of them do, a spread of 0.25 eV. By axis, it is first reached at 6.65 eV along a, 6.40 eV along b and 6.65 eV along c.", "Up to 13 eV, the mean ε₂, smoothed by 0.1 eV, has a peak of 3.5 at 9.7 eV.", "The onsets share the error of HSE06's gap. In our tests on crystals other than halides to which it gave 4 to 6 eV, HSE06 missed 14 measured band gaps by 0.4 eV on average, nearly always too narrow, and 28 edges of absorption by as much, either way."]}, "run_times": {"this_property": ["HSE06 single point with band energies (14 atoms, 32 k-points, bands at 1 k-point): 19 s on 16 vCPUs (Intel Xeon).", "r²SCAN single point with independent-particle optics, 2 runs (14 atoms, 96 k-points): 29 s (1 k-point for the optics, 37 empty bands) and 3.7 min (53 empty bands, k·p interpolation between the k-points) on 4 vCPUs (Intel Xeon).", "Together these used 22 vCPU-minutes."]}}